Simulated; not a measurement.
{"formula": "In3AlN4", "space_group": "Cm", "property": "refractive index and optical absorption", "method": {"name": "r²SCAN by independent particles, moved to HSE06's gap, without excitons, local fields, phonons or spin–orbit coupling", "program": "dft", "known_error": "In our tests on 54 crystals with direct gaps over 1.2 eV, it missed the refractive index measured below the gap by 3% on average, while Abbe numbers were about a quarter too high, and absorption near the edge was often only half the measured."}, "notes": ["The onsets share the error of HSE06's gap. In our tests on 150 semiconductors to which it gave 1 to 4 eV, HSE06 missed the measured gap by 0.3 eV on average, and was up to about 1 eV too narrow in ionic ones."], "structure": {"cell": {"a": 12.596, "b": 3.421, "c": 5.952, "beta": 117.86}, "sites": [["In", "2a", 0, 0, 0], ["In", "2a", 0.2424, 0, 0.9055], ["In", "2a", 0.4867, 0, 0.4897], ["Al", "2a", 0.7442, 0, 0.4169], ["N", "2a", 0.1964, 0, 0.2227], ["N", "2a", 0.4326, 0, 0.0973], ["N", "2a", 0.6818, 0, 0.6555], ["N", "2a", 0.9157, 0, 0.5901]], "relaxed_in": "r²SCAN", "starting_structure": "an ordered model of a disordered alloy, made by putting other elements into a structure from the Materials Project or the Crystallography Open Database and relaxing it with the learned potential PET-OMat"}, "values": {"refractive_index_at_long_wavelengths": 2.44, "electronic_permittivity": 5.97, "refractive_index_at_589_nm": 2.57, "refractive_index_at_589_nm_by_polarisation": {"along b": 2.49, "at 4° from c": 2.58, "nearly perpendicular to the bc plane": 2.65}, "birefringence_at_long_wavelengths": 0.048, "birefringence_at_589_nm": 0.159, "abbe_number": null, "onset_of_direct_absorption_at_1_per_μm_eV": 1.49, "onset_above_band_gap_eV": 0.08, "onset_of_direct_absorption_at_10_per_μm_eV": 2.67, "direct_absorption_at_589_nm_per_μm": 7.1, "efficiency_of_an_ideal_solar_cell_0.5_μm_thick_by_direct_absorption_percent": 30.4}, "ground_state": {"method": "r²SCAN", "program": "dft", "energy_above_hull_meV_per_atom": 69, "magnetic_order": "none"}, "notes_on_the_results": {"notes": ["Every transition is moved up by 0.68 eV, which makes the least direct gap 1.41 eV, as in HSE06. That is also its band gap.", "The transition across r²SCAN's least direct gap, at Γ, is allowed: its Kane energy 2|p|²/m is 2.32 eV, as a mean over polarisations. Another strong transition lies only 0.14 eV higher, and isn't counted.", "Some polarisation reaches 1 per μm at 1.42 eV, and at 1.61 eV all of them do, a spread of 0.19 eV. The first polarisation lies along b and the last at 9° from a, 90° apart.", "Up to 8 eV, the mean ε₂, smoothed, has a peak of 5.8 at 6.3 eV.", "Light of 589 nm lies above the direct gap, so the index there is the real part of a complex one, which we haven't tested and which can change fast with the wavelength. The mean index doesn't rise from 656 nm to 486, where it is 2.63 and 2.50, so it has no Abbe number.", "Sunlight (AM1.5G) offers 32.3 mA/cm² above the band gap of 1.41 eV, of which a film 500 nm thick on a mirror, with no reflection at its front, absorbs 29.6. With only the radiative loss of a perfect absorber with that gap, a film's efficiency would be 30.4%.", "The remaining notes are on the crystal's structure and ground state.", "At its size, the gap in r²SCAN is typically 20 to 40% too narrow, by our tests, and can be under half the real one."]}, "run_times": {"this_property": ["HSE06 single point with band energies (8 atoms, 135 k-points, bands at 3 k-points): 16 s on 16 vCPUs (Intel Xeon).", "r²SCAN single point with independent-particle optics, 2 runs (8 atoms, 288 k-points): 15 s (1 k-point for the optics, 11 empty bands) and 5.2 min (25 empty bands) on 4 vCPUs (AMD EPYC).", "Together these used 26 vCPU-minutes."]}}